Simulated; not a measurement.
{"formula": "MgCO3", "space_group": "P321", "property": "electronic permittivity and Born charges", "method": {"name": "HSE06 perturbation theory, with the ions held, on the structure from r²SCAN", "program": "dft", "known_error": "In our tests of HSE06 on 19 crystals without moments, the electronic permittivity was typically 2% from the measured one, and at worst 35% too low."}, "notes": ["The indices and the reflectance, at normal incidence, hold well below the gap and above the vibrations, and the polarisability is by Clausius and Mossotti's relation. A single permittivity is a mean over directions, and the single index and the reflectance follow from the mean electronic permittivity. The principal indices are listed lowest first, and the birefringence is their spread.", "Tensors have x along a and y in the plane of a and b, and a Born tensor is that of the atom at its site's listed position, with a row for each direction of the field. An element's sites are numbered in the structure's order.", "The structure's stability wasn't tested in HSE06.", "The remaining notes are on the crystal's structure and ground state.", "The gap in r²SCAN is typically 20 to 30% too narrow, by our tests."], "structure": {"cell": {"a": 4.62, "c": 7.644}, "sites": [["Mg", "1a", 0, 0, 0], ["Mg", "2d", "1/3", "2/3", 0.3366], ["C", "1b", 0, 0, 0.5], ["C", "2d", "1/3", "2/3", 0.8262], ["O", "3f", 0.7221, 0, 0.5], ["O", "6g", 0.0566, 0.3875, 0.8266]], "relaxed_in": "r²SCAN", "starting_structure": "a guess, made by putting other elements into another crystal's structure, and relaxing or resizing it with learned potentials"}, "values": {"electronic_permittivity": 2.61, "refractive_index": 1.62, "principal_refractive_indices": [1.498, 1.672, 1.672], "birefringence": 0.175, "reflectance_below_the_gap": 0.055, "electronic_polarisability_Å3_per_formula_unit": 3.93, "electronic_permittivity_tensor": [[2.8, 0, 0], [0, 2.8, 0], [0, 0, 2.24]], "born_charges_e": [{"site": "Mg1", "mean": 2.28, "tensor": [[2.31, 0, 0], [0, 2.31, 0], [0, 0, 2.22]]}, {"site": "Mg2", "mean": 2.22, "tensor": [[2.3, 0.28, 0], [-0.28, 2.3, 0], [0, 0, 2.07]]}, {"site": "C1", "mean": 2.27, "tensor": [[3.12, 0, 0], [0, 3.12, 0], [0, 0, 0.58]]}, {"site": "C2", "mean": 2.26, "tensor": [[3.13, 0.1, 0], [-0.1, 3.13, 0], [0, 0, 0.51]]}, {"site": "O1", "mean": -1.5, "tensor": [[-2.41, 0, 0], [0, -1.2, -0.15], [0, -0.1, -0.89]]}, {"site": "O2", "mean": -1.5, "tensor": [[-1.5, -0.57, -0.07], [-0.51, -2.12, 0.07], [-0.09, 0.06, -0.88]]}]}, "measured": ["Measured on MgCO3 (trigonal): refractive index 1.7 (at 589 nm, higher of two listed values).", "Measured on MgCO3 (magnesite, R-3c): size of the birefringence 0.191 (at 589 nm).", "Measured on MgCO3 (magnesite, R-3c): size of the birefringence 0.202 (single crystal, at 589 nm)."], "ground_state": {"method": "r²SCAN", "program": "dft", "energy_above_hull_meV_per_atom": 28, "magnetic_order": "none"}, "notes_on_the_results": {"notes": ["The remaining notes are on the crystal's structure and ground state.", "The crystal lies 28 meV per atom above another structure of this formula, a measured one (COD 9000971) in space group R-3c."]}, "run_times": {"this_property": ["HSE06 single point (15 atoms, 36 k-points): 5 s on 16 vCPUs (AMD EPYC).", "HSE06 DFPT permittivity and Born charges with their ground state (15 atoms, 36 k-points, further k-points of its own for the field's response): 37 s on 16 vCPUs (Intel Xeon).", "Together these used 11 vCPU-minutes."]}}